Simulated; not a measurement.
{"formula": "La4CoMn3O12", "space_group": "P-1", "property": "band gap", "method": {"name": "HSE06, without phonons or spin–orbit coupling", "program": "dft", "known_error": "In our tests on 44 magnetic insulators of 3d metals, HSE06 missed the measured gap, mostly an edge of absorption, by 0.7 eV on average, and was usually too wide."}, "notes": ["Whether the gap is direct is left open, since the calculated cell is nearly 2 copies of a smaller one, whose bands it folds together.", "HSE06 can hold up moments and open a false gap in a compound that is really a metal, as many with one d electron or a mixed valence are.", "The remaining notes are on the crystal's structure and ground state.", "r²SCAN+U can choose the wrong magnetic order, or give one to a crystal that really has none."], "caution": "The crystal's structure or ground state is in some doubt; see the notes after the results.", "values": {"band_gap_eV": 1.07, "gap_type": null, "least_direct_gap_eV": null, "sizes_of_the_largest_moments_within_atomic_spheres_μB": {"Mn": 3.34, "Co": 2.57}}, "structure": {"cell": {"a": 5.526, "b": 5.563, "c": 7.825, "alpha": 89.8, "beta": 90.16, "gamma": 90.67}, "sites": [["La", "2i", 0.0101, 0.4643, 0.2475], ["La", "2i", 0.4965, 0.9689, 0.248], ["Co", "1a", 0, 0, 0], ["Mn", "1b", 0, 0, 0.5], ["Mn", "1e", 0.5, 0.5, 0], ["Mn", "1h", 0.5, 0.5, 0.5], ["O", "2i", 0.0688, 0.9897, 0.7416], ["O", "2i", 0.2285, 0.7043, 0.4615], ["O", "2i", 0.2317, 0.7117, 0.037], ["O", "2i", 0.2814, 0.2112, 0.4611], ["O", "2i", 0.2902, 0.2291, 0.0401], ["O", "2i", 0.4249, 0.4871, 0.7586]], "relaxed_in": "r²SCAN+U (U = 2.3 eV on Co and 1.7 eV on Mn)", "starting_structure": "a guess, made by putting other elements into another crystal's structure, and relaxing or resizing it with learned potentials"}, "ground_state": {"method": "r²SCAN+U", "program": "dft", "energy_above_hull_meV_per_atom": 0, "band_gap_eV": 0.0, "magnetic_order": "ferromagnetic", "kind_of_order_is_decided_in_this_method": false}, "notes_on_the_results": {"notes": ["The structure was relaxed as a metal's, since r²SCAN+U leaves it no gap.", "The remaining notes are on the crystal's structure and ground state.", "The gap depends on the magnetic order: on the k-points of the final runs in r²SCAN+U, an order with opposed spins at +17.8 meV per Co or Mn atom has a gap of about 0.5 eV, where the given order has none.", "The crystal comes out as a metal with its U, which suits insulators: a U favours moments, and an order of charges or orbitals that would open a gap can be missed."]}, "run_times": {"this_property": ["HSE06 single point with band energies, 3 runs (20 atoms, 64 k-points, spin-polarised): from 4.0 min (bands at 14 k-points) to 4.2 min (bands at 15 k-points) on 16 vCPUs (AMD EPYC), summing to 12 min."]}}